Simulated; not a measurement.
{"formula": "CdZn2Cl6", "space_group": "C2/c", "property": "spin–orbit splittings at the band edges", "method": {"name": "r²SCAN with spin–orbit coupling", "program": "dft", "known_error": "In our tests on 11 semiconductors with no atom heavier than tellurium, r²SCAN's split-off energies were typically 5% under the measured ones (in Carrier and Wei, arXiv:cond-mat/0403409), while its gaps are usually too narrow, and its spin splittings have had only one test against measurement (Sakano et al., arXiv:1205.3005)."}, "notes": ["The bands, and so the gap, were made self-consistent with spin–orbit coupling, with no atom moved.", "The crystal has an inversion, which with time reversal keeps every level twofold, so no band's spins are split.", "Coordinates of k are in the reciprocal axes of the conventional cell.", "The remaining notes are on the crystal's structure and ground state.", "The gap of a halide in r²SCAN+rVV10 is typically 25 to 35% too narrow, by our tests."], "structure": {"cell": {"a": 12.921, "b": 10.903, "c": 7.086, "beta": 109.69}, "sites": [["Cd", "4e", 0, 0.0896, 0.25], ["Zn", "8f", 0.2566, 0.0311, 0.2315], ["Cl", "8f", 0.1078, 0.1012, 0.6521], ["Cl", "8f", 0.1318, 0.497, 0.9481], ["Cl", "8f", 0.1597, 0.2072, 0.2027]], "relaxed_in": "r²SCAN+rVV10", "starting_structure": "a calculated one from the Alexandria database"}, "values": {"r²SCAN_gap_without_the_coupling_eV": 4.31, "r²SCAN_gap_with_the_coupling_eV": 4.3, "valence_top_at": "zone-boundary point k = (1, 0, 0)", "conduction_bottom_at": "Γ", "valence_spin_splitting_meV": 0, "valence_spin_splitting_coefficient_α_eV_Å": 0, "conduction_spin_splitting_meV": 0, "conduction_spin_splitting_coefficient_α_eV_Å": 0}, "ground_state": {"method": "r²SCAN+rVV10", "program": "dft", "energy_above_hull_meV_per_atom": 42, "magnetic_order": "none"}, "notes_on_the_results": {"notes": ["Without the coupling, neither edge is a threefold level that lies clear of the other bands, so no split-off energy is given."]}, "run_times": {"this_property": ["r²SCAN single point (18 atoms, 24 k-points): 17 s on 4 vCPUs (Intel Xeon).", "r²SCAN single point (18 atoms, 105 k-points): 21 s on 16 vCPUs (Intel Xeon).", "r²SCAN single point with band energies (18 atoms, 24 k-points, bands at 68 k-points): 25 s on 16 vCPUs (Intel Xeon).", "r²SCAN single point with band energies (18 atoms, 24 k-points, bands at 10 k-points): 21 s on 4 vCPUs (Intel Xeon).", "r²SCAN+SOC single point with band energies (18 atoms, 24 k-points, with a search for the band edges over many further k-points): 23 s on 16 vCPUs (Intel Xeon).", "Together these used 21 vCPU-minutes."]}}